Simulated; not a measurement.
{"subject": "Diffusion of one W adatom on bare TiN(100)", "series": ["Adatoms on bare TiN(100), in which the adatom changes", "W adatoms on bare faces of compounds and semiconductors, in which the substrate changes"], "substrate": "The cell has Ti₃₆N₃₆ and one adatom, in 8.96 × 8.96 Å at 90°, and is 21.9 Å high. The slab was cut from the bulk crystal, with 4 atomic layers. The lowest 2 are held at the bulk's places. Its lattice constants are r²SCAN+rVV10's. The clean slab was relaxed in each semilocal method, also from one random shake, which found nothing lower by over 0.02 eV.", "method": {"r²SCAN+rVV10": "Plane-wave PAW in the DFT code, with a cutoff of 510 eV (the middle of a smooth one), 4 × 4 k-points shifted off Γ, Gaussian smearing of 0.15 eV extrapolated to zero, and a dipole correction. Spin is collinear, with a free moment. Each site and saddle is converged to 0.03 eV/Å on DFT's own forces, and each saddle's DFT curvature along its path is negative or nearly zero, unless a doubt says otherwise. Forces had an SCF tolerance of 1e-6 eV an atom, which is looser than the default. Each energy had the default, and the program's search for lower electronic states.", "rev-vdW-DF2": "Converged in the same way in the same cell, with a cutoff of 510 eV. Its points began at r²SCAN+rVV10's, and it had no search of its own for other sites or paths.", "RPBE": "Converged in the same way in the same cell, with a cutoff of 510 eV. Its points began at r²SCAN+rVV10's, and it had no search of its own for other sites or paths.", "search": "The learned potential PET-MAD-S v1.6.0 and then PET-OMat-S v1.0.0, corrected to this case's 30 r²SCAN+rVV10 points, proposed the structures. From 6 unlike places it found 2 sites and traced 2 paths between sites. Exchange with the surface's atoms isn't covered. Every energy here is DFT's, but which sites a saddle joins, and the stability of each point in other directions, rest on that corrected potential.", "left_out": "The energies have no zero-point or thermal part, and no spin–orbit coupling. The cell is neutral, and the surface has no defects but those named."}, "known_errors": ["Against 87 measured barriers on flat faces, mostly of metals, r²SCAN+rVV10's median error is 26% (0.08 eV), more often too high than too low, which misses our mark of 20%. Between cases that share an adatom or a substrate and differ by over 0.1 eV, it has the right order in 169 of 186 pairs, with a mean error of 47% of the mean difference. The measurements have errors too, and those of different laboratories sometimes differ severalfold. Only 9 of them aren't on metals (Ge(001), Si(001), TiO2(110), graphene), and there the median error is 31% (0.09 eV), or 26% in PBEsol.", "Against 26 measured adsorption energies of metal atoms, nearly all on metals, r²SCAN+rVV10's median error is 26% (0.53 eV; always guessing the measured median gives 15%), and it binds too strongly in 21. That misses our mark of 10%.", "A harder search from other starts, begun on another potential, was made for 19 random cases of this sort (4 slower ones, on the less symmetric faces above all, had not ended, and may do worse). It changed 1 of 18 barriers by over 0.03 eV (+0.12 eV), and 3 more had a value in only one of the searches. Rearranged structures are only met by chance, and it met one over 0.1 eV below the usual search's lowest in 4 of those cases. In one its lowest site was 0.1 eV (3%) lower.", "Thicker or wider slabs of this sort weren't tried with an adatom."], "meanings": "An adsorption energy is from the clean slab and the free atom, and is negative where the atom binds. A barrier for hopping is the highest saddle on the lowest route that was found from the adatom's lowest site to a copy of it, less that site's energy. A structure counts as rearranged, and not as a site, if an atom of the slab has left its place, or if the adatom lies over 2 Å below where it would touch the slab from above (by covalent radii).", "doubts": ["Some of these results are doubtful; see the notes after them."], "energies_eV": {"barrier for hopping, in the easiest direction": {"r²SCAN+rVV10": 0.589, "rev-vdW-DF2": 0.543, "RPBE": 0.589}, "adsorption energy": {"r²SCAN+rVV10": -3.272, "rev-vdW-DF2": -3.99, "RPBE": -2.797}}, "agreement_between_methods": ["The barrier for hopping spans 0.046 eV among these 3 methods, or 8% of their mean size.", "The adsorption energy spans 1.193 eV among these 3 methods, or 36% of their mean size.", "They agree on the sign of each energy that more than one of them gives."], "rates_per_second": {"about": "At 25, 100, 250 and 400 °C, for crossing one copy of that saddle from the site that its barrier counts from, by transition-state theory with no tunnelling or recrossing. Every method takes r²SCAN+rVV10's prefactors, which treat the adatom alone, on a held slab, as a quantum harmonic oscillator. The prefactors haven't been checked against measurements, and an error of 0.1 eV in a barrier changes a rate 49-fold at 25 °C and 5.6-fold at 400 °C.", "hopping, in the easiest direction": {"prefactor": "1.2e12, 1.2e12, 1.2e12, 1.2e12 (from vibrations of 1.7, 1.7 and 5.9 THz at the site, and 3.2 and 4.3 THz across the saddle)", "r²SCAN+rVV10": "1.4e2, 1.4e4, 2.6e6, 4.8e7", "rev-vdW-DF2": "8.3e2, 5.8e4, 7.3e6, 1.1e8", "RPBE": "1.4e2, 1.4e4, 2.6e6, 4.8e7", "fastest_over_slowest": "6, 4.2, 2.8, 2.2"}}, "routes_in_r²SCAN+rVV10": {"barrier for hopping, in the easiest direction": "Routes of this height span the whole plane. On the corrected potential one of them has 2 moves, of 1.5 and 1.5 Å, and advances by (-3.0, 0.0) Å."}, "sites_and_saddles_in_r²SCAN+rVV10": {"lowest site": {"nearest_neighbours_A": "1 N at 1.89, 2 Ti at 2.77, 2 Ti at 2.78", "height_over_the_clean_slab's_outermost_atom_A": 1.72, "most_displaced_atom_of_the_slab": "N, by 0.17 Å", "adatom's_Bader_charge_e": -0.21, "adatom's_Hirshfeld_moment_muB": 0.97, "cell's_moment_muB": 0.07, "change_in_the_work_function_eV": 0.01, "atoms_around_the_adatom_A": "W 0.00 0.00 0.00; N -0.01 0.00 -1.89; Ti 1.51 1.51 -1.76; Ti 1.51 -1.52 -1.76; Ti -1.52 1.51 -1.76; Ti -1.52 -1.52 -1.76; N 3.02 0.00 -1.77; N -0.01 3.02 -1.77; N -0.01 -3.03 -1.77; N -3.03 0.00 -1.77; Ti -0.01 0.00 -3.82"}, "saddle of the hop": {"energy_over_the_lowest_site_eV": 0.589, "nearest_neighbours_A": "1 N at 2.00, 1 N at 2.24, 2 Ti at 2.42", "height_over_the_clean_slab's_outermost_atom_A": 1.62, "most_displaced_atom_of_the_slab": "Ti, by 0.18 Å", "adatom's_Bader_charge_e": 0.23, "adatom's_Hirshfeld_moment_muB": 1.47, "cell's_moment_muB": 1.35, "change_in_the_work_function_eV": 0.48, "adatom's_rough_share_of_the_motion_along_the_path": 0.69, "atoms_around_the_adatom_A": "W 0.00 0.00 0.00; N 1.25 0.00 -1.55; N -1.64 0.00 -1.53; Ti -0.22 1.66 -1.74; Ti -0.22 -1.66 -1.74; Ti 2.83 1.52 -1.75; Ti 2.83 -1.52 -1.75; N 1.31 3.03 -1.66; N 1.31 -3.03 -1.66; N -1.72 -3.03 -1.66; N -1.72 3.03 -1.66; Ti 1.28 0.00 -3.70; Ti -3.20 1.50 -1.76; Ti -3.21 -1.50 -1.76; Ti -1.67 0.00 -3.73; N -0.20 1.50 -3.80; N -0.20 -1.50 -3.80"}, "other site 1": {"energy_over_the_lowest_site_eV": 0.565, "nearest_neighbours_A": "2 N at 2.05, 2 Ti at 2.39", "height_over_the_clean_slab's_outermost_atom_A": 1.57, "most_displaced_atom_of_the_slab": "Ti, by 0.19 Å", "adatom's_Bader_charge_e": 0.35, "adatom's_Hirshfeld_moment_muB": 1.14, "cell's_moment_muB": 0.92, "change_in_the_work_function_eV": 0.35, "atoms_around_the_adatom_A": "W 0.00 0.00 0.00; N 1.46 0.00 -1.44; N -1.46 0.00 -1.44; Ti 0.00 -1.68 -1.70; Ti 0.00 1.69 -1.70; N -1.52 -3.03 -1.61; N 1.52 -3.03 -1.61; N -1.52 3.03 -1.61; N 1.52 3.03 -1.61; Ti -3.02 -1.51 -1.70; Ti 3.02 -1.51 -1.70; Ti -3.02 1.51 -1.71; Ti 3.02 1.51 -1.71; Ti -1.48 0.00 -3.67; Ti 1.48 0.00 -3.67; N 0.00 -1.50 -3.74; N 0.00 1.50 -3.74"}}, "clean_surface": {"work_function_eV": {"r²SCAN+rVV10": 2.79, "rev-vdW-DF2": 3.18, "RPBE": 2.71}, "top_layer's_d_band_centre_from_the_Fermi_level_eV": {"r²SCAN+rVV10": {"Ti": 0.83}}}, "free_atom": {"moment_muB": {"r²SCAN+rVV10": 6.0, "rev-vdW-DF2": 6.0, "RPBE": 6.0}, "note": "Each is that method's lowest state, while the real atom has 4 unpaired electrons (by ASE's table)."}, "notes_on_the_results": {"doubts": ["For the lowest site, the program warned in r²SCAN+rVV10 that some electron density remains in the middle of the vacuum.", "For the clean slab, the program warned in r²SCAN+rVV10 that it couldn't rule out a lower magnetic state.", "For the lowest site and saddle of the hop, the program warned in RPBE that some electron density remains in the middle of the vacuum."]}, "run_times": ["r²SCAN+rVV10 relaxation of a clean slab (72 atoms): 568 s on 16 vCPUs (AMD EPYC).", "search for sites and paths on the learned potential PET-MAD-S v1.6.0 (73 atoms): 75 s on 8 vCPUs (Intel Xeon).", "r²SCAN+rVV10 single points that steer the search in the DFT code, 2 runs (73 atoms): 173 to 200 s each on 16 vCPUs (AMD EPYC).", "search for sites and paths on the learned potential PET-OMat-S v1.0.0, corrected to the DFT points so far, 5 runs (73 atoms): 92 to 240 s each on 8 vCPUs (AMD EPYC).", "r²SCAN+rVV10 points that settle a minimum, and its search for lower states, in the DFT code, 4 runs (73 atoms): 466 to 1,326 s each on 16 vCPUs (AMD EPYC).", "r²SCAN+rVV10 points that settle a saddle, and its search for lower states, in the DFT code (73 atoms): 818 s on 16 vCPUs (AMD EPYC).", "r²SCAN+rVV10 single point of a clean slab, with the search for lower states, in the DFT code (72 atoms): 603 s on 16 vCPUs (AMD EPYC).", "r²SCAN+rVV10 states of a free atom in the DFT code (1 atoms): 32 s on 8 vCPUs (AMD EPYC).", "r²SCAN+rVV10 single points for the adatom's vibrations in the DFT code, 2 runs (73 atoms): 450 to 782 s each on 16 vCPUs (AMD EPYC).", "rev-vdW-DF2 relaxation of a clean slab, 2 runs (72 atoms): 22 to 269 s each on 16 vCPUs (AMD EPYC).", "rev-vdW-DF2 single point of a clean slab, with the search for lower states, in the DFT code (72 atoms): 230 s on 16 vCPUs (AMD EPYC).", "rev-vdW-DF2 states of a free atom in the DFT code (1 atoms): 27 s on 8 vCPUs (AMD EPYC).", "rev-vdW-DF2 points that settle a minimum, and its search for lower states, in the DFT code (73 atoms): 278 s on 16 vCPUs (AMD EPYC).", "rev-vdW-DF2 points that settle a saddle, and its search for lower states, in the DFT code (73 atoms): 862 s on 16 vCPUs (AMD EPYC).", "RPBE relaxation of a clean slab, 2 runs (72 atoms): 26 to 219 s each on 16 vCPUs (AMD EPYC).", "RPBE single point of a clean slab, with the search for lower states, in the DFT code (72 atoms): 207 s on 16 vCPUs (AMD EPYC).", "RPBE states of a free atom in the DFT code (1 atoms): 16 s on 8 vCPUs (AMD EPYC).", "RPBE points that settle a minimum, and its search for lower states, in the DFT code (73 atoms): 316 s on 16 vCPUs (AMD EPYC).", "RPBE points that settle a saddle, and its search for lower states, in the DFT code (73 atoms): 581 s on 16 vCPUs (AMD EPYC)."]}